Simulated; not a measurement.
{"material": "amorphous Hf₀.₈Si₀.₂O₁.₄₅N₀.₃₆ on SiGe", "family": "amorphous insulators on silicon, germanium and other cubic channels", "design": {"channel": "SiGe", "host": "Hf", "guest": "Si", "share": 0.2, "nitrogen": 0.2}, "what": "one periodic stack of amorphous Hf₀.₈Si₀.₂O₁.₄₅N₀.₃₆ and SiGe(001), with two interfaces", "formula": "Hf36Ge44N20O76Si53", "method": "A stack is periodic, with two abrupt interfaces on SiGe(001), and has no native oxide, interlayer, hydrogen or fixed charge. The insulator has just enough extra anions to take the electrons of the faces' cut bonds. The channel is an unstrained, ordered cell of eight atoms, and not a random alloy. The insulator was melted and quenched between the faces by the learned potential PET-MAD, with every mass set to 25 u, under restraints that keep the channel whole, its back bonds free of anions, the anions apart and the film unpolarised. Then r²SCAN relaxed it for up to about eight steps at one k-point, with the channel's inner planes held, and lined up the two sides by the potentials at their atoms. The insulator's edges are medians over 6 cells of the glass alone, which PET-MAD quenched and r²SCAN relaxed. They are from PBE0 with 1/ε∞ of exact exchange, in one snapshot of PET-MAD's zero-point and 300 K vibrations. The channel's edges are HSE06's at r²SCAN's lattice, with the valence edge raised as spin–orbit coupling raises r²SCAN's. The code is our DFT code, but for the channel's lattice and spin–orbit shift and the glass's ε∞, which are VASP's.", "check_against_measurements": {"summary": "This method failed its check, against internal photoemission from one group on 12 channels and photoemission from seven groups on silicon. Between channels, a change in the insulator's conduction edge over the channel's valence edge was 0.68 eV off (root mean square), where 0.5 was allowed and predicting no change gives 0.70. A change of insulator was 0.69 eV off for electrons, against 0.64, and 0.87 for holes, against 0.92. Without silica, both were about twice as far off as predicting no change. Against internal photoemission, the conduction edges of insulators other than silica lay 0.5 eV too low on silicon, on average, and 0.5 eV too high on germanium. Barriers for holes were 0.7 eV too high on average, and Al₂O₃'s and HfO₂'s on silicon 0.9 to 2.3 eV too high. Nine of the alloy channels weren't compared, SiGe among them. The channel's gap, which the barrier for electrons subtracts, is unchecked, as are the density, the permittivity and the bonds.", "properties": {}}, "caveats": ["The potential feels no long-range field, and it sets where the ions near the interface end up, and so the interface's dipole. Melting eight pairs again in r²SCAN moved their mean barriers by up to 0.7 eV, and the standard errors leave that out.", "A stack has a gap if r²SCAN gives it over 0.3 eV at its one k-point. The others are averaged in, and the mean is unsound if they are the majority.", "By our own rule, a cell is partly crystallised if its cations' strongest Bragg peak is over half a perfect crystal's. Glassy ones have 0.15 to 0.4 of it, and some lie between.", "The hybrid's gaps of these glasses can miss those of real films by about 2 eV either way. Silica's is 9.9 eV against a measured 8.9 (Afanas'ev and Stesmans, 2000)."], "this_stack": {"electron_barrier_ev": 1.926, "hole_barrier_ev": 2.485, "r2scan_gap_at_one_k_point_ev": 1.18}, "mean_of_all_stacks": {"electron_barrier_ev": 2.209, "hole_barrier_ev": 2.201, "percent_with_a_gap": 60.0}, "partly_crystallised": false, "strongest_bragg_peak_of_the_cations": 0.189, "mean_atom_of_the_channel_faces": {"bonds_to_insulator_anions": 2.062, "bonds_to_insulator_cations": 0.0, "bonds_along_the_face": 0.0, "share_with_under_four_bonds": 0.0}, "largest_force_left_ev_angstrom": 0.109, "quench_ps": 14.1, "structure_from_learned_potential": {"lattice_angstrom": [[11.106, 0.0, 0.0], [0.0, 11.106, 0.0], [0.0, 0.0, 30.003]], "sites_fractional": [["Si", 0.0003, 0.9837, 0.4528], ["Ge", 0.2753, 0.2689, 0.4682], ["Si", 0.0258, 0.5403, 0.4658], ["Ge", 0.2403, 0.7663, 0.4583], ["Si", 0.5375, 0.9917, 0.4687], ["Ge", 0.724, 0.2236, 0.4663], ["Si", 0.4898, 0.4798, 0.4714], ["Ge", 0.7927, 0.781, 0.4545], ["Si", 0.1245, 0.3821, 0.4234], ["Ge", 0.3891, 0.1148, 0.4238], ["Si", 0.1255, 0.8781, 0.4058], ["Ge", 0.3921, 0.6304, 0.4228], ["Si", 0.6174, 0.3724, 0.4202], ["Ge", 0.8755, 0.1264, 0.4172], ["Si", 0.6369, 0.8842, 0.4128], ["Ge", 0.8887, 0.6203, 0.4129], ["Si", 0.0055, 0.2554, 0.3738], ["Ge", 0.2575, 0.01, 0.3697], ["Si", 0.0028, 0.7484, 0.366], ["Ge", 0.2524, 0.5061, 0.3744], ["Si", 0.5019, 0.2461, 0.3728], ["Ge", 0.7533, 0.0092, 0.3672], ["Si", 0.5082, 0.7521, 0.372], ["Ge", 0.7442, 0.4969, 0.3721], ["Si", 0.1223, 0.125, 0.3239], ["Ge", 0.3778, 0.375, 0.3239], ["Si", 0.1223, 0.625, 0.3239], ["Ge", 0.3778, 0.875, 0.3239], ["Si", 0.6223, 0.125, 0.3239], ["Ge", 0.8778, 0.375, 0.3239], ["Si", 0.6223, 0.625, 0.3239], ["Ge", 0.8778, 0.875, 0.3239], ["Si", 0.0027, 0.0, 0.2776], ["Ge", 0.2472, 0.25, 0.2776], ["Si", 0.0027, 0.5, 0.2776], ["Ge", 0.2472, 0.75, 0.2776], ["Si", 0.5027, 0.0, 0.2776], ["Ge", 0.7472, 0.25, 0.2776], ["Si", 0.5027, 0.5, 0.2776], ["Ge", 0.7472, 0.75, 0.2776], ["Si", 0.1223, 0.375, 0.2314], ["Ge", 0.3778, 0.125, 0.2314], ["Si", 0.1223, 0.875, 0.2314], ["Ge", 0.3778, 0.625, 0.2314], ["Si", 0.6223, 0.375, 0.2314], ["Ge", 0.8778, 0.125, 0.2314], ["Si", 0.6223, 0.875, 0.2314], ["Ge", 0.8778, 0.625, 0.2314], ["Si", 0.0027, 0.25, 0.1851], ["Ge", 0.2472, 0.0, 0.1851], ["Si", 0.0027, 0.75, 0.1851], ["Ge", 0.2472, 0.5, 0.1851], ["Si", 0.5027, 0.25, 0.1851], ["Ge", 0.7472, 0.0, 0.1851], ["Si", 0.5027, 0.75, 0.1851], ["Ge", 0.7472, 0.5, 0.1851], ["Si", 0.1223, 0.125, 0.1388], ["Ge", 0.3778, 0.375, 0.1388], ["Si", 0.1223, 0.625, 0.1388], ["Ge", 0.3778, 0.875, 0.1388], ["Si", 0.6223, 0.125, 0.1388], ["Ge", 0.8778, 0.375, 0.1388], ["Si", 0.6223, 0.625, 0.1388], ["Ge", 0.8778, 0.875, 0.1388], ["Si", 0.996, 0.006, 0.0925], ["Ge", 0.2504, 0.2466, 0.0907], ["Si", 0.9978, 0.5018, 0.0918], ["Ge", 0.2445, 0.7587, 0.0938], ["Si", 0.5006, 0.0015, 0.0905], ["Ge", 0.7543, 0.2421, 0.0913], ["Si", 0.5085, 0.4984, 0.0907], ["Ge", 0.7527, 0.743, 0.0902], ["Si", 0.1201, 0.3762, 0.0486], ["Ge", 0.3794, 0.1294, 0.0387], ["Si", 0.112, 0.8802, 0.047], ["Ge", 0.3908, 0.6461, 0.0516], ["Si", 0.628, 0.3621, 0.0439], ["Ge", 0.903, 0.1439, 0.041], ["Si", 0.6316, 0.8775, 0.0477], ["Ge", 0.8818, 0.6182, 0.0381], ["Si", 0.0413, 0.2931, 0.982], ["Ge", 0.2068, 0.0289, 0.9964], ["Si", 0.0354, 0.7306, 0.9977], ["Ge", 0.2425, 0.5283, 0.0152], ["Si", 0.5371, 0.2233, 0.9926], ["Ge", 0.7514, 0.016, 0.0026], ["Si", 0.5074, 0.766, 0.0006], ["Ge", 0.7738, 0.4531, 0.9922], ["O", 0.7128, 0.173, 0.795], ["Hf", 0.7883, 0.4426, 0.6439], ["O", 0.6588, 0.2418, 0.6226], ["O", 0.8367, 0.7958, 0.7887], ["O", 0.7148, 0.5097, 0.5817], ["O", 0.9077, 0.7566, 0.5834], ["Hf", 0.0349, 0.9991, 0.7249], ["Hf", 0.2632, 0.3197, 0.5923], ["O", 0.1616, 0.6173, 0.7888], ["O", 0.6012, 0.9652, 0.8935], ["O", 0.4379, 0.4706, 0.8951], ["O", 0.2085, 0.4625, 0.5615], ["O", 0.1467, 0.6881, 0.6895], ["O", 0.7362, 0.9359, 0.5596], ["O", 0.0206, 0.2311, 0.8702], ["O", 0.0094, 0.7949, 0.9505], ["Hf", 0.8326, 0.4305, 0.5424], ["O", 0.3174, 0.4693, 0.969], ["Hf", 0.3436, 0.0449, 0.797], ["Hf", 0.7656, 0.1414, 0.6768], ["N", 0.1356, 0.6917, 0.5896], ["Hf", 0.2615, 0.1743, 0.7057], ["O", 0.2104, 0.0318, 0.744], ["O", 0.0039, 0.895, 0.651], ["Hf", 0.1658, 0.1198, 0.8934], ["N", 0.4887, 0.1455, 0.8282], ["N", 0.2307, 0.8397, 0.5136], ["O", 0.8987, 0.3435, 0.9659], ["N", 0.6098, 0.1835, 0.7065], ["O", 0.33, 0.5693, 0.7268], ["N", 0.4096, 0.1489, 0.7475], ["O", 0.1426, 0.6337, 0.9859], ["N", 0.8072, 0.0096, 0.8547], ["O", 0.1122, 0.1613, 0.9644], ["N", 0.8658, 0.2984, 0.6851], ["Hf", 0.1732, 0.0529, 0.5404], ["O", 0.5071, 0.3935, 0.7251], ["Hf", 0.698, 0.132, 0.5705], ["Si", 0.2397, 0.585, 0.5885], ["O", 0.2217, 0.9581, 0.9418], ["N", 0.7647, 0.2659, 0.5224], ["Hf", 0.6219, 0.0192, 0.8233], ["O", 0.8944, 0.5664, 0.7896], ["Hf", 0.2518, 0.469, 0.9086], ["O", 0.9012, 0.3571, 0.595], ["Si", 0.4719, 0.7907, 0.771], ["O", 0.2589, 0.2225, 0.5258], ["O", 0.6478, 0.9665, 0.759], ["O", 0.5051, 0.2659, 0.9427], ["Hf", 0.5738, 0.5767, 0.9119], ["O", 0.2987, 0.8623, 0.8664], ["O", 0.6476, 0.9279, 0.675], ["N", 0.5196, 0.8877, 0.5104], ["O", 0.5962, 0.7177, 0.7493], ["O", 0.7933, 0.9585, 0.9489], ["Hf", 0.9966, 0.6828, 0.7523], ["O", 0.7578, 0.7876, 0.8859], ["O", 0.2682, 0.3047, 0.8805], ["Hf", 0.8799, 0.4157, 0.7448], ["Hf", 0.9613, 0.9147, 0.8204], ["O", 0.8928, 0.564, 0.8964], ["Hf", 0.1244, 0.8268, 0.9011], ["O", 0.6789, 0.5558, 0.851], ["O", 0.1928, 0.325, 0.7392], ["N", 0.952, 0.5469, 0.5145], ["Hf", 0.4469, 0.2662, 0.8809], ["N", 0.2385, 0.6466, 0.8776], ["O", 0.3906, 0.8609, 0.6239], ["Hf", 0.9533, 0.4018, 0.8971], ["Hf", 0.385, 0.8208, 0.5523], ["O", 0.4393, 0.3753, 0.5925], ["Hf", 0.9975, 0.2361, 0.6334], ["Hf", 0.0422, 0.7436, 0.5363], ["Si", 0.3588, 0.7263, 0.8558], ["O", 0.5444, 0.0463, 0.5897], ["O", 0.571, 0.7381, 0.572], ["N", 0.9689, 0.0659, 0.7828], ["Hf", 0.0071, 0.7089, 0.6438], ["O", 0.6949, 0.4714, 0.9414], ["O", 0.0372, 0.9377, 0.5564], ["Hf", 0.1887, 0.4656, 0.6918], ["O", 0.089, 0.07, 0.4821], ["Hf", 0.5328, 0.5434, 0.5858], ["Hf", 0.8788, 0.1746, 0.8244], ["Hf", 0.9031, 0.9351, 0.5985], ["Si", 0.646, 0.8277, 0.539], ["Hf", 0.5763, 0.5556, 0.7101], ["O", 0.3589, 0.0971, 0.9004], ["N", 0.4733, 0.9057, 0.8087], ["O", 0.4741, 0.7332, 0.8891], ["O", 0.9136, 0.5614, 0.6394], ["Si", 0.1175, 0.6129, 0.8432], ["N", 0.3968, 0.0959, 0.6583], ["O", 0.4946, 0.6508, 0.6618], ["O", 0.7142, 0.4054, 0.779], ["O", 0.7289, 0.7437, 0.5067], ["O", 0.1302, 0.1716, 0.5903], ["N", 0.0934, 0.4664, 0.8562], ["Si", 0.4198, 0.0102, 0.6138], ["O", 0.2139, 0.1527, 0.8252], ["O", 0.5959, 0.4574, 0.649], ["Hf", 0.5584, 0.2551, 0.7711], ["O", 0.9755, 0.315, 0.7876], ["O", 0.3808, 0.3863, 0.4789], ["Si", 0.3052, 0.5698, 0.7807], ["N", 0.4051, 0.8453, 0.7232], ["O", 0.4356, 0.868, 0.9714], ["O", 0.5476, 0.5173, 0.5184], ["N", 0.3932, 0.6804, 0.8025], ["O", 0.5717, 0.669, 0.9686], ["O", 0.3664, 0.6379, 0.5668], ["O", 0.5647, 0.3551, 0.8363], ["O", 0.0268, 0.5079, 0.7215], ["O", 0.322, 0.3201, 0.6644], ["Si", 0.6955, 0.4166, 0.8326], ["O", 0.1232, 0.6535, 0.4763], ["O", 0.3293, 0.0045, 0.5697], ["Hf", 0.5087, 0.2938, 0.6619], ["O", 0.3035, 0.4397, 0.804], ["O", 0.8043, 0.3442, 0.8579], ["Hf", 0.7479, 0.8518, 0.7247], ["O", 0.0864, 0.1357, 0.681], ["N", 0.0716, 0.9762, 0.8715], ["O", 0.1, 0.3833, 0.9415], ["O", 0.8517, 0.0011, 0.7073], ["O", 0.7525, 0.523, 0.7055], ["O", 0.1195, 0.3717, 0.6395], ["Hf", 0.4263, 0.931, 0.9105], ["Hf", 0.5122, 0.0128, 0.7086], ["N", 0.0216, 0.7323, 0.8479], ["N", 0.8508, 0.1095, 0.6125], ["O", 0.0601, 0.8493, 0.7626], ["Hf", 0.838, 0.6662, 0.8468], ["O", 0.6243, 0.1004, 0.4895], ["O", 0.925, 0.8702, 0.4779], ["Si", 0.7489, 0.93, 0.8992], ["Hf", 0.1542, 0.3242, 0.8115], ["Hf", 0.3407, 0.7349, 0.6756], ["O", 0.2823, 0.5539, 0.6394], ["O", 0.6311, 0.1138, 0.985], ["O", 0.889, 0.7392, 0.703]]}, "structure_after_r2scan": {"lattice_angstrom": [[11.106, 0.0, 0.0], [0.0, 11.106, 0.0], [0.0, 0.0, 30.003]], "sites_fractional": [["Si", 0.9948, 0.9791, 0.4522], ["Ge", 0.2707, 0.2653, 0.4678], ["Si", 0.0216, 0.537, 0.466], ["Ge", 0.2346, 0.7618, 0.4585], ["Si", 0.5328, 0.9899, 0.4694], ["Ge", 0.7195, 0.2207, 0.4671], ["Si", 0.4825, 0.4745, 0.4689], ["Ge", 0.788, 0.7782, 0.4548], ["Si", 0.1214, 0.3782, 0.4239], ["Ge", 0.3837, 0.1114, 0.4247], ["Si", 0.122, 0.8738, 0.4058], ["Ge", 0.3879, 0.63, 0.4231], ["Si", 0.6148, 0.3677, 0.42], ["Ge", 0.8702, 0.1243, 0.4178], ["Si", 0.6341, 0.8827, 0.4135], ["Ge", 0.8851, 0.6189, 0.4133], ["Si", 0.0026, 0.2529, 0.3736], ["Ge", 0.2541, 0.0063, 0.3695], ["Si", 0.9994, 0.7456, 0.3657], ["Ge", 0.2498, 0.5037, 0.3744], ["Si", 0.4987, 0.2431, 0.3724], ["Ge", 0.7506, 0.0062, 0.3671], ["Si", 0.506, 0.7506, 0.3718], ["Ge", 0.7424, 0.4943, 0.3717], ["Si", 0.1223, 0.125, 0.3239], ["Ge", 0.3778, 0.375, 0.3239], ["Si", 0.1223, 0.625, 0.3239], ["Ge", 0.3778, 0.875, 0.3239], ["Si", 0.6223, 0.125, 0.3239], ["Ge", 0.8778, 0.375, 0.3239], ["Si", 0.6223, 0.625, 0.3239], ["Ge", 0.8778, 0.875, 0.3239], ["Si", 0.0027, 0.0, 0.2776], ["Ge", 0.2472, 0.25, 0.2776], ["Si", 0.0027, 0.5, 0.2776], ["Ge", 0.2472, 0.75, 0.2776], ["Si", 0.5027, 0.0, 0.2776], ["Ge", 0.7472, 0.25, 0.2776], ["Si", 0.5027, 0.5, 0.2776], ["Ge", 0.7472, 0.75, 0.2776], ["Si", 0.1223, 0.375, 0.2314], ["Ge", 0.3778, 0.125, 0.2314], ["Si", 0.1223, 0.875, 0.2314], ["Ge", 0.3778, 0.625, 0.2314], ["Si", 0.6223, 0.375, 0.2314], ["Ge", 0.8778, 0.125, 0.2314], ["Si", 0.6223, 0.875, 0.2314], ["Ge", 0.8778, 0.625, 0.2314], ["Si", 0.0027, 0.25, 0.1851], ["Ge", 0.2472, 0.0, 0.1851], ["Si", 0.0027, 0.75, 0.1851], ["Ge", 0.2472, 0.5, 0.1851], ["Si", 0.5027, 0.25, 0.1851], ["Ge", 0.7472, 0.0, 0.1851], ["Si", 0.5027, 0.75, 0.1851], ["Ge", 0.7472, 0.5, 0.1851], ["Si", 0.1223, 0.125, 0.1388], ["Ge", 0.3778, 0.375, 0.1388], ["Si", 0.1223, 0.625, 0.1388], ["Ge", 0.3778, 0.875, 0.1388], ["Si", 0.6223, 0.125, 0.1388], ["Ge", 0.8778, 0.375, 0.1388], ["Si", 0.6223, 0.625, 0.1388], ["Ge", 0.8778, 0.875, 0.1388], ["Si", 0.9949, 0.0066, 0.0932], ["Ge", 0.2499, 0.2462, 0.0912], ["Si", 0.9954, 0.5022, 0.0924], ["Ge", 0.2448, 0.7585, 0.0943], ["Si", 0.4986, 0.0008, 0.0903], ["Ge", 0.7514, 0.2443, 0.0916], ["Si", 0.5057, 0.5014, 0.0912], ["Ge", 0.7505, 0.7431, 0.0905], ["Si", 0.1188, 0.3759, 0.0502], ["Ge", 0.3733, 0.1253, 0.0382], ["Si", 0.1079, 0.8768, 0.0489], ["Ge", 0.3889, 0.6472, 0.0504], ["Si", 0.6191, 0.3613, 0.0448], ["Ge", 0.8998, 0.1433, 0.0417], ["Si", 0.6281, 0.8754, 0.0471], ["Ge", 0.8752, 0.6152, 0.0386], ["Si", 0.0334, 0.2895, 0.986], ["Ge", 0.1989, 0.0243, 0.998], ["Si", 0.0298, 0.7266, 0.0008], ["Ge", 0.2398, 0.526, 0.0169], ["Si", 0.5311, 0.219, 0.9939], ["Ge", 0.7498, 0.0155, 0.0052], ["Si", 0.5048, 0.7656, 0.999], ["Ge", 0.7663, 0.4475, 0.9944], ["O", 0.7044, 0.1677, 0.7944], ["Hf", 0.7779, 0.4396, 0.644], ["O", 0.6504, 0.2457, 0.6221], ["O", 0.8084, 0.8078, 0.7951], ["O", 0.7072, 0.5024, 0.5813], ["O", 0.9008, 0.7517, 0.5823], ["Hf", 0.0213, 0.9958, 0.7273], ["Hf", 0.2536, 0.3118, 0.5912], ["O", 0.1512, 0.6141, 0.7926], ["O", 0.6016, 0.9624, 0.8962], ["O", 0.4279, 0.4569, 0.8967], ["O", 0.2009, 0.4602, 0.5646], ["O", 0.1308, 0.7109, 0.6926], ["O", 0.724, 0.9316, 0.5591], ["O", 0.0133, 0.2268, 0.8706], ["O", 0.0002, 0.7892, 0.9538], ["Hf", 0.8296, 0.4277, 0.5429], ["O", 0.3102, 0.4645, 0.9701], ["Hf", 0.3346, 0.0305, 0.798], ["Hf", 0.759, 0.141, 0.6778], ["N", 0.1272, 0.6903, 0.5911], ["Hf", 0.2535, 0.1605, 0.7068], ["O", 0.198, 0.0228, 0.7456], ["O", 0.9784, 0.893, 0.6505], ["Hf", 0.1575, 0.1112, 0.8954], ["N", 0.4813, 0.1358, 0.8285], ["N", 0.2263, 0.833, 0.5143], ["O", 0.89, 0.3418, 0.9696], ["N", 0.598, 0.1768, 0.7053], ["O", 0.3079, 0.5643, 0.7297], ["N", 0.4018, 0.1341, 0.7488], ["O", 0.1384, 0.6321, 0.989], ["N", 0.8019, 0.0177, 0.8579], ["O", 0.1068, 0.1592, 0.9679], ["N", 0.8584, 0.2965, 0.6855], ["Hf", 0.1669, 0.0453, 0.5397], ["O", 0.4981, 0.3879, 0.7265], ["Hf", 0.6871, 0.1315, 0.5709], ["Si", 0.231, 0.5826, 0.592], ["O", 0.2069, 0.9562, 0.9439], ["N", 0.7598, 0.2638, 0.5233], ["Hf", 0.618, 0.0135, 0.8247], ["O", 0.8911, 0.5744, 0.7872], ["Hf", 0.24, 0.4576, 0.9106], ["O", 0.8963, 0.3539, 0.5956], ["Si", 0.4647, 0.7837, 0.7774], ["O", 0.2513, 0.2182, 0.5257], ["O", 0.6246, 0.9627, 0.7601], ["O", 0.4957, 0.2538, 0.9434], ["Hf", 0.5628, 0.5641, 0.9137], ["O", 0.2849, 0.8482, 0.8691], ["O", 0.6355, 0.9053, 0.6778], ["N", 0.5106, 0.8851, 0.511], ["O", 0.5864, 0.7097, 0.755], ["O", 0.7942, 0.9619, 0.9513], ["Hf", 0.0053, 0.6787, 0.7483], ["O", 0.7635, 0.7919, 0.8879], ["O", 0.2573, 0.2933, 0.8824], ["Hf", 0.8741, 0.4193, 0.7454], ["Hf", 0.9497, 0.9121, 0.8232], ["O", 0.88, 0.557, 0.8963], ["Hf", 0.114, 0.8201, 0.904], ["O", 0.6678, 0.5501, 0.8532], ["O", 0.1868, 0.3095, 0.7414], ["N", 0.9488, 0.5454, 0.515], ["Hf", 0.4367, 0.2562, 0.8813], ["N", 0.2258, 0.6345, 0.8808], ["O", 0.3805, 0.8567, 0.6274], ["Hf", 0.9403, 0.3962, 0.8991], ["Hf", 0.3773, 0.8154, 0.5539], ["O", 0.4293, 0.3712, 0.5926], ["Hf", 0.9908, 0.2287, 0.633], ["Hf", 0.0368, 0.7371, 0.5361], ["Si", 0.3457, 0.7125, 0.8592], ["O", 0.536, 0.0433, 0.5927], ["O", 0.5626, 0.7318, 0.5716], ["N", 0.9607, 0.0638, 0.785], ["Hf", 0.9945, 0.7095, 0.6432], ["O", 0.686, 0.462, 0.9437], ["O", 0.0312, 0.9343, 0.5565], ["Hf", 0.1883, 0.4441, 0.6934], ["O", 0.0832, 0.0645, 0.4819], ["Hf", 0.5255, 0.5341, 0.5824], ["Hf", 0.8684, 0.1739, 0.8255], ["Hf", 0.8904, 0.9312, 0.5957], ["Si", 0.636, 0.8229, 0.5383], ["Hf", 0.5701, 0.5505, 0.7138], ["O", 0.3508, 0.0845, 0.8994], ["N", 0.4686, 0.8925, 0.8186], ["O", 0.463, 0.718, 0.8917], ["O", 0.902, 0.5605, 0.6404], ["Si", 0.1031, 0.606, 0.8463], ["N", 0.3834, 0.09, 0.6593], ["O", 0.479, 0.6519, 0.6717], ["O", 0.7085, 0.4071, 0.7801], ["O", 0.7209, 0.7395, 0.5065], ["O", 0.1219, 0.1631, 0.5899], ["N", 0.08, 0.4583, 0.8579], ["Si", 0.4094, 0.0052, 0.615], ["O", 0.2076, 0.1409, 0.8262], ["O", 0.5838, 0.4608, 0.6499], ["Hf", 0.5482, 0.2447, 0.7709], ["O", 0.9653, 0.3145, 0.788], ["O", 0.3727, 0.3845, 0.4798], ["Si", 0.2917, 0.562, 0.7837], ["N", 0.3926, 0.8454, 0.7313], ["O", 0.434, 0.8648, 0.9684], ["O", 0.5408, 0.5124, 0.5164], ["N", 0.3825, 0.6698, 0.8059], ["O", 0.5686, 0.6627, 0.9695], ["O", 0.3595, 0.6322, 0.5707], ["O", 0.5551, 0.3467, 0.8364], ["O", 0.0292, 0.5003, 0.7208], ["O", 0.3148, 0.3133, 0.6658], ["Si", 0.6841, 0.412, 0.8334], ["O", 0.1195, 0.6486, 0.4766], ["O", 0.3215, 0.9966, 0.5706], ["Hf", 0.5013, 0.2935, 0.662], ["O", 0.289, 0.431, 0.8064], ["O", 0.7925, 0.3397, 0.8592], ["Hf", 0.7389, 0.8464, 0.729], ["O", 0.0755, 0.1286, 0.6821], ["N", 0.061, 0.9693, 0.8742], ["O", 0.0891, 0.3773, 0.9439], ["O", 0.8353, 0.0012, 0.7115], ["O", 0.7452, 0.5187, 0.7058], ["O", 0.1136, 0.3615, 0.6393], ["Hf", 0.427, 0.9208, 0.9057], ["Hf", 0.5045, 0.0013, 0.7073], ["N", 0.0096, 0.7273, 0.8515], ["N", 0.8385, 0.1053, 0.6129], ["O", 0.0433, 0.8468, 0.7662], ["Hf", 0.8267, 0.6652, 0.8469], ["O", 0.6185, 0.0987, 0.491], ["O", 0.9202, 0.8671, 0.4786], ["Si", 0.7493, 0.9333, 0.9017], ["Hf", 0.1417, 0.3129, 0.8139], ["Hf", 0.3273, 0.736, 0.6812], ["O", 0.2649, 0.5564, 0.6441], ["O", 0.6341, 0.1183, 0.9882], ["O", 0.8788, 0.7367, 0.7059]]}, "definitions": "The barrier for holes is the channel's valence edge less the insulator's, and that for electrons is the insulator's conduction edge less the channel's. By our own rule, the glass's valence edge passes over one filled level for every 20 anions, which in oxides usually puts it 0.2 to 0.7 eV under the highest, and with nitrogen can put it further. Its conduction edge passes over up to as many empty levels that are spread over fewer than ten atoms.", "run_times": ["r²SCAN and HSE06 on the channel's crystal in our DFT code (8 atoms): 40 s on 16 vCPUs (AMD EPYC).", "melt, quench and vibrations of the glass with PET-MAD, 6 runs (99 atoms): 924 to 2,653 s each on 4 vCPUs (AMD EPYC, Intel Xeon).", "r²SCAN relaxation of the glass in our DFT code, 6 runs (99 atoms): 152 to 981 s each on 16 vCPUs (AMD EPYC, Intel Xeon).", "levels of the glass in our DFT code, once with HSE06 and twice with dielectric-dependent PBE0, 6 runs (99 atoms): 371 to 793 s each on 16 vCPUs (AMD EPYC, Intel Xeon).", "melt and quench of the insulator on the channel with PET-MAD, 10 runs (229 atoms): 506 to 1,579 s each on 16 vCPUs (AMD EPYC, Intel Xeon).", "r²SCAN relaxation of the stack in our DFT code, 10 runs (229 atoms): 292 to 938 s each on 16 vCPUs (AMD EPYC, Intel Xeon)."]}